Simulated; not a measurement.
{"formula": "TaS2", "space_group": "P6_3/mmc", "property": "dilute substitutional solute", "of": {"solute": "Cu"}, "method": {"name": "r²SCAN+rVV10 supercell, relaxed in a fixed cell and corrected for its strain", "program": "dft", "known_error": "In pure non-magnetic metals, plain r²SCAN missed 22 measured heats of solution by 0.13 eV on average and up to 0.5, 32 changes of volume by 0.6 Å³ and up to 3.8, with transition metals' the worst, and 18 bindings with a vacancy by 0.07 eV and up to 0.2, and all three heats at saturation were 0.3 to 0.7 eV too high; no compound was checked; no magnet was checked in this functional."}, "notes": ["One atom of Cu took the place of one of Ta or S in a ferromagnetic supercell of 54 atoms that repeats every 10.0 Å, and the atoms were relaxed in the fixed cell. Each of two unlike sites was calculated.", "The values leave out spin–orbit coupling.", "The remaining notes are on the crystal's structure and ground state.", "The magnetic orders were compared without spin–orbit coupling, which is strong on Ta, and can change which is lowest."], "caution": "Some of these results are doubtful; see the notes after them.", "values": {"heat_of_solution_from_its_element_eV": null, "heat_of_solution_at_saturation_eV": null, "change_of_volume_Å3_per_solute_atom": null}, "structure": {"cell": {"a": 3.328, "c": 12.2}, "sites": [["Ta", "2b", 0, 0, 0.25], ["S", "4f", "1/3", "2/3", 0.1226]], "relaxed_in": "r²SCAN+rVV10", "starting_structure": "a measured one from the Crystallography Open Database"}, "ground_state": {"method": "r²SCAN+rVV10", "program": "dft", "energy_above_hull_meV_per_atom": 0, "magnetic_order": "ferromagnetic", "kind_of_order_is_decided_in_this_method": false}, "notes_on_the_results": {"notes": ["Those differ slightly, which adds to the error of any difference between the runs, and can by itself fail a check.", "With the Cu on Ta, a check fails. It changes the moments of atoms over 5.3 Å away by up to 0.5 μB, so the supercell has left the crystal's magnetic state. So the numbers below are only as calculated, and none counts as a value.", "Its heat of solution on Ta is 1.02 eV, counted from fcc Cu (space group Fm-3m). That is for the growth of the host that favours the solute most, with a chemical potential, counted from the element at 0 K, of −3.16 eV for Ta, in equilibrium with solid TaS₃ from the Materials Project. The heat would be 2.36 eV on S, in the growth that favours each. So those differences needn't be site preferences. The Cu prefers the site of Ta to that of S by 1.63 eV where the host is grown poorest in Ta, and the site of Ta to that of S by 0.76 eV where it is poorest in S. At saturation the heat on Ta is 1.74 eV, with chemical potentials, counted from the elements at 0 K, of −0.72 eV for Cu and −3.16 eV for Ta, in equilibrium with solid TaS₃ from the Materials Project and solid CuTaS₃ from the Materials Project. The higher the heat at saturation, the less dissolves.", "With the Cu on Ta, relaxing moves the nearest atoms: 6 S by between 0.25 Å inwards and 0.34 Å outwards. The Cu ends 0.54 Å off the site, and as nearest neighbours has 5 S at 2.31 to 2.48 Å. By the cell's stress and the host's bulk modulus, each atom of Cu would hardly change the crystal's volume, by 0.2 Å³. The Cu has next to no moment. It changes the crystal's net moment by −8.57 μB. The supercell loses most of its net moment, so a lone defect's effect on the moment may be very different.", "With the Cu on S, a check fails. It changes the moments of atoms over 5.3 Å away by up to 0.4 μB, so the supercell has left the crystal's magnetic state. That bears only on a much dearer site's figure.", "No site between the atoms was calculated. Each cell was relaxed again after the Cu had been pushed 0.3 Å off its place, so that no symmetry could hold it. That lowered the cell's energy by 0.12 eV for the lone Cu on Ta, and the results above are for that form. A lower form may still have been missed. Zero-point motion and the entropy of vibrations are left out.", "The remaining notes are on the crystal's structure and ground state.", "The magnetic order is undecided, since the lowest states are too close to rank with confidence. DFT often gives a metal weak moments that the real one lacks, so this one's may not be real.", "Spin–orbit coupling takes the ground state's largest spin moment from 0.31 to 0.17 μB."]}, "run_times": {"this_property": ["Choice of a supercell: 3 s on 16 vCPUs (AMD EPYC).", "r²SCAN+rVV10 single point, 11 runs (spin-polarised): from 6 s (6 atoms, 1,620 k-points) to 9.8 min (54 atoms, 180 k-points) on 16 vCPUs (AMD EPYC), summing to 24 min.", "r²SCAN+rVV10 relaxation in a fixed cell, 8 runs (54 atoms, 3×3×3 k-mesh, spin-polarised): from 91 s (5 steps) to 7.9 min (7 steps) on 16 vCPUs (AMD EPYC), summing to 28 min.", "r²SCAN+rVV10 single point (54 atoms, 3×3×3 k-mesh, spin-polarised): 6.4 min on 16 vCPUs (AMD EPYC).", "Together these used 15 vCPU-hours.", "Its runs, timed or not, include those on the perfect crystal, but not any shared ones behind its elements' energies and its competing phases."]}}